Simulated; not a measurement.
{"formula": "WB4", "space_group": "P6_3/mmc", "property": "relaxed structure and ground state", "method": {"name": "SCAN", "program": "VASP 6.6.1", "in_general": "The crystal is relaxed with density functional theory in VASP, a plane-wave PAW code, using SCAN, a meta-GGA functional, with spin. DFT starts from a learned potential's guess (PET-MAD or PET-OMat) where that lies near the starting structure, and from the starting structure too where the guess goes far. A few collinear magnetic orders are tried wherever a moment survives, and the relaxation keeps the starting symmetry unless such an order lowers it. All this is at 0 K, for perfectly ordered crystals, without zero-point energy, spin–orbit coupling, a Hubbard U or long-range dispersion forces. VASP gives the energies, forces and stresses, and our own optimiser moves the atoms and the cell, with the stress corrected for the finite cutoff.", "caveats": ["Two compounds called WB₄ have this group. This is the stoichiometric one, made under high pressure, and a model of the usual one, which is about WB₄.₂, is calculated apart."]}, "values": {"volume_Å3_per_atom": 8.18, "density_g_per_cm3": 9.22, "formation_energy_eV_per_atom": -0.183, "band_gap_eV": 0.0, "magnetic_order": "none"}, "structure": {"cell": {"a": 2.939, "c": 10.926}, "sites": [["W", "2c", "1/3", "2/3", 0.25], ["B", "4f", "1/3", "2/3", 0.0455], ["B", "4f", "1/3", "2/3", 0.6114]], "relaxed_in": "SCAN", "starting_structure": "a calculated one from the Open Quantum Materials Database", "before_relaxation": {"space_group": "P6_3/mmc", "cell": {"a": 2.951, "c": 10.999}, "sites": [["W", "2c", "1/3", "2/3", 0.25], ["B", "4f", "1/3", "2/3", 0.0454], ["B", "4f", "1/3", "2/3", 0.6109]]}}, "notes_on_the_results": {"notes": ["Relaxed WB₄: space group P6_3/mmc, 10 atoms in the primitive cell, 8.18 Å³ per atom, 9.22 g/cm³", "Neighbours: W has 8 B (2 at 2.23 and 6 at 2.27 Å) and 6 W at 2.94 Å. B1 has 7 B (1 at 1.71, 3 at 1.84 and 3 at 1.97 Å) and 1 W at 2.23 Å. B2 has 4 B (1 at 1.71 and 3 at 1.84 Å) and 3 W at 2.27 Å.", "Formation energy: −0.183 eV per atom, from bcc W (space group Im-3m) and α-rhombohedral B (space group R-3m).", "Magnetism: no moments survive from a start with parallel spins.", "Band gap (SCAN): none, so it is a metal. Its electrons could fill whole bands, but these overlap the next by at least 0.92 eV. The density of states at the Fermi level, averaged over about 0.1 eV, is 0.10 per eV per atom."]}, "run_times": {"this_calculation": ["The learned potential PET-MAD, first guess at the structure, which DFT may not use (10 atoms): 15 s on 4 vCPUs (AMD EPYC).", "VASP, SCAN single point, 2 runs (10 atoms): 67 s (72 k-points, spin-polarised, light settings) and 2.1 min (784 k-points) on 4 vCPUs (AMD EPYC).", "The learned potential PET-OMat, finite-difference Hessian to precondition DFT's relaxation (10 atoms): 9 s on 4 vCPUs (AMD EPYC).", "VASP, SCAN relaxation (10 atoms, 300 k-points, 3 steps): 3.5 min on 4 vCPUs (AMD EPYC).", "VASP, SCAN single point with band energies (10 atoms, 676 k-points, bands at 125 k-points): 3.9 min on 4 vCPUs (AMD EPYC).", "Together these used 44 vCPU-minutes."]}}